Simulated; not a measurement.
{"formula": "RbMnRhAs2", "space_group": "I-4m2", "property": "relaxed structure and formation energy", "method": {"name": "r²SCAN", "program": "dft", "known_error": "On magnetic metals in our tests, it missed measured formation enthalpies by 0.08 eV per atom and volumes by 2% on average. Its competing phases and elements may have used any of our builds. Put on one zero, their energies agreed within 0.13 meV per atom in nine of ten, but about one magnetic run in fifty ended in another state."}, "notes": ["A learned potential took the relaxation's first steps, and DFT finished it. No distortion of lower symmetry was looked for, except any that an order of spins or orbitals brings, so the crystal may be unstable against one.", "The hull is built from a list of measured and predicted phases of these elements, in the same method. Most of those were relaxed by a learned potential and then loosely by DFT, which in a few left the potential's cell as it was.", "In our tests the cohesive energies of 22 transition metals missed by 0.4 eV per atom on average, and a compound carries its elements' errors in proportion.", "The states at the Fermi level are averaged over about 0.1 eV.", "Our list of phases has no other structure of this formula, so none was compared.", "r²SCAN can give a metal moments that are too large, or that the real one lacks, and can choose the wrong order."], "structure": {"cell": {"a": 3.949, "c": 14.597}, "sites": [["Rb", "2a", 0, 0, 0], ["Mn", "2c", 0, 0.5, 0.25], ["Rh", "2d", 0, 0.5, 0.75], ["As", "4e", 0, 0, 0.349]], "relaxed_in": "r²SCAN", "before_relaxation": {"source": "a calculated one from the Open Quantum Materials Database", "space_group": "I-4m2", "cell": {"a": 3.968, "c": 14.51}, "sites": [["Rb", "2a", 0, 0, 0], ["Mn", "2c", 0, 0.5, 0.25], ["Rh", "2d", 0, 0.5, 0.75], ["As", "4e", 0, 0, 0.3476]]}}, "values": {"formation_energy_eV_per_atom": -0.579, "energy_above_hull_meV_per_atom": 83, "cohesive_energy_eV_per_atom": 3.61, "band_gap_eV": 0.0, "states_at_fermi_level_per_eV_per_atom": 0.34, "unenhanced_sommerfeld_coefficient_mJ_per_K2_per_mol_of_atoms": 0.81, "density_g_per_cm3": 5.73, "volume_Å3_per_atom": 22.77, "magnetic_order": "antiferromagnetic", "kind_of_order_is_decided_in_this_method": true, "net_moment_μB_per_formula_unit": 0.0, "dimensions_of_bonding": 3, "is_polar": false, "nearest_neighbours_Å": {"Mn–As": 2.45, "Rh–As": 2.45, "Rb–As": 3.56}, "neighbours": {"Rb": "8 As at 3.56 Å [RbAs₈ cube]", "Mn": "4 As at 2.45 Å and 4 Rh at 2.79 Å [MnAs₄ tetrahedron]", "Rh": "4 As at 2.45 Å and 4 Mn at 2.79 Å [RhAs₄ tetrahedron]", "As": "2 Mn at 2.45 Å, 2 Rh at 2.45 Å and 4 Rb at 3.56 Å"}, "shortest_distances_of_other_pairs_Å": {"Rb–Rb": 3.95, "Mn–Mn": 3.95, "Rh–Rh": 3.95}, "lowest_mixture_of_other_formulas": [{"formula": "RbMn2As2", "space_group": "I4/mmm", "share_of_atoms": 0.5, "formation_energy_eV_per_atom": -0.614, "structure_is_by_analogy": true}, {"formula": "RbRh2As2", "space_group": "I4/mmm", "share_of_atoms": 0.5, "formation_energy_eV_per_atom": -0.709, "structure_is_from": "the Materials Project"}], "energy_above_that_mixture_meV_per_atom": 83}, "notes_on_the_results": {"notes": ["Through its 4 As, Mn shares edges with 4 Rh, and corners with 4 Mn (Mn–As–Mn 108°). Through its 4 As, Rh shares edges with 4 Mn, and corners with 4 Rh (Rh–As–Rh 108°). That count leaves out Rb.", "The formation energy is relative to bcc Rb, antiferromagnetic δ-Mn (lower in r²SCAN than its usual form), fcc Rh and black As (not its usual form)."]}, "run_times": {"relaxation_and_ground_state": ["The learned potential PET-OMat, first guess at the structure, which DFT may not use (5 atoms): 12 s on 4 vCPUs (AMD EPYC).", "r²SCAN single point, 2 runs (5 atoms, spin-polarised): 23 s (72 k-points) and 45 s (400 k-points, light settings) on 4 vCPUs (Intel Xeon).", "r²SCAN relaxation, 3 runs (spin-polarised): from 8 s (5 atoms, 400 k-points, 5 steps) to 2.0 min (20 atoms, 80 k-points, 6 steps) on 16 vCPUs, summing to 2.9 min.", "r²SCAN single point, 7 runs (spin-polarised): from 18 s (5 atoms, 392 k-points, light settings) to 67 s (5 atoms, 1,600 k-points) on 4 vCPUs (Intel Xeon), summing to 4.0 min.", "r²SCAN single point, 6 runs (spin-polarised): from 20 s (20 atoms, 98 k-points, light settings) to 2.0 min (20 atoms, 400 k-points) on 16 vCPUs (Intel Xeon), summing to 5.5 min.", "r²SCAN single point with band energies (10 atoms, 800 k-points, bands at 111 k-points, spin-polarised): 84 s on 16 vCPUs (Intel Xeon).", "Together these used 3.0 vCPU-hours."]}}